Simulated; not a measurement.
{"formula": "AlThSbO6", "space_group": "P312", "property": "effective masses", "method": {"name": "r²SCAN without spin–orbit coupling or phonons, as the bare bands' conductivity masses, averaged over each edge's carriers at 300 K", "program": "The DFT code and BoltzTraP2 26.3.1", "known_error": "We have no test on the bands of thorium, whose masses depend strongly on the functional."}, "notes": ["A carrier's mass is the harmonic mean over directions.", "The distance to the next band is the least at one k-point, among the states within 0.1 eV of the edge.", "In reality an actinide's 5f bands are much changed by spin–orbit coupling and by correlation, which are left out, so the figures for any edge that is made of them are only a rough guide.", "Coordinates of k are in the reciprocal axes of the conventional cell.", "The remaining notes are on the crystal's structure and ground state.", "The gap in r²SCAN is typically 20 to 30% too narrow, by our tests."], "structure": {"cell": {"a": 5.091, "c": 5.036}, "sites": [["Al", "1a", 0, 0, 0], ["Th", "1d", "1/3", "2/3", 0.5], ["Sb", "1e", "2/3", "1/3", 0], ["O", "6l", 0.3241, 0.0276, 0.2145]], "relaxed_in": "r²SCAN", "starting_structure": "a calculated one, made by putting other elements into a structure from the Materials Project or the Crystallography Open Database and relaxing it with the learned potential PET-OMat"}, "values": {"electron_mass_mₑ": 0.68, "electron_masses_by_direction_mₑ": {"in the ab plane": 0.72, "along c": 0.61}, "electron_density_of_states_mass_mₑ": 0.65, "effective_density_of_conduction_states_at_300_K_per_cm3": 1.3e+19, "conduction_bottom_at": "Γ", "distance_to_the_next_conduction_band_eV": 1.23, "hole_mass_mₑ": 2.6, "hole_masses_by_direction_mₑ": {"in the ab plane": 2.6, "along c": 2.6}, "hole_density_of_states_mass_mₑ": 9.1, "effective_density_of_valence_states_at_300_K_per_cm3": 6.9e+20, "valence_top_at": "near k = (0.25, 0, 0)", "distance_to_the_next_valence_band_eV": 0.13}, "ground_state": {"method": "r²SCAN", "program": "dft", "energy_above_hull_meV_per_atom": 22, "magnetic_order": "none"}, "run_times": {"this_property": ["r²SCAN single point with band energies, 3 runs (9 atoms, 96 k-points): from 12 s (bands at 1 k-point) to 15 s (bands at 147 k-points) on 4 vCPUs (Intel Xeon), summing to 40 s.", "r²SCAN single point with band energies, 3 runs (9 atoms, 96 k-points): from 6 s (bands at 288 k-points) to 11 s (bands at 320 k-points) on 16 vCPUs, summing to 28 s.", "BoltzTraP2, band interpolation and Boltzmann transport (9 atoms, 4 bands, 464 irreducible k-points): 7 s on 4 vCPUs (AMD EPYC).", "Together these used 11 vCPU-minutes."]}}